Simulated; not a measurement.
{"material": "GaS on In₂Se₃-oct", "family": "stacked monolayers of unlike semiconductors", "design": {"first": "In2Se3-oct", "second": "GaS"}, "what": "The band offsets of one monolayer on another. The barrier for an electron is the second sheet's conduction edge less the first's, and for a hole the first's valence edge less the second's. Where a sheet's two faces are of different elements, the one named last faces the other sheet. A polar sheet's free structure may be given either way up. No sheet's stability was tested. Structures are Cartesian, in Å.", "method": "Each free sheet is relaxed in r²SCAN+rVV10 within its structure type, after a rough relaxation in PBEsol. Its band edges against the vacuum are HSE06's, with r²SCAN's shift by spin–orbit coupling. A slightly strained common cell, relaxed in r²SCAN+rVV10, adds the dipole that joining makes. It stands for a twisted or incommensurate stack, on which the spacing and binding depend. The sheets' mixing of states and screening of each other are left out, as are excitons, and an alloy is one ordered cell. All is in VASP, without spin polarisation.", "check_against_measurements": {"summary": "No barrier for electrons was scored against a measurement in this family. Five between dichalcogenides of Mo, W or Pt were missed by 0.07 eV on average (Baranowski 2017, Li 2021, Catanzaro 2023, Zhao 2024, Zhang 2025). The one that was found for another sheet, from MoS₂ into BN, is converted from two measurements for holes that disagree (Xing 2020, Huberich 2026), and the calculation is 1.3 eV under their mean. The barrier for holes failed its check, mostly through doubtful measurements that it missed by up to 2.8 eV, as from WSe₂ into SnS₂ (Zribi 2019). It was 0.4 to 0.5 eV too small into BN from three dichalcogenides (Ulstrup 2019, Sushko 2020, Magorrian 2022), and 0.4 too large from MoSe₂ into PbI₂ (Xiao 2020). From WS₂ into GaS it is 0.97 eV, against 0.58 for stoichiometric GaS and 0.92 for a sulphur-poor film (Lu 2021). The least change below is a guess from those misses. No binding energy was checked.", "properties": {"barrier for electrons": {"bar": "unchecked", "least_change_taken_as_resolved": "0.6 eV"}}, "failed": {"barrier for holes": "an error in a change of 1.12 eV, against a bar of 0.35 and 1.07 for predicting no change, mostly through three doubtful measurements among nine"}}, "caution": "Some of these results are doubtful; see the notes after them.", "first": {"name": "In2Se3-oct", "formula": "In2Se3", "structure_type": "the polar α form, whose octahedral In is nearer the other sheet for oct, and whose tetrahedral In for tet", "edges_against_the_facing_vacuum_eV": {"r2SCAN": {"valence": -6.705, "conduction": -5.499}, "HSE06": {"valence": -6.989, "conduction": -5.432}, "HSE06_with_spin_orbit_shift": {"valence": -6.934, "conduction": -5.43}}, "edges_in_this_cell's_zone": ["Γ", "Γ"], "gap_eV": 1.504, "least_direct_gap_eV": 1.504, "vacuum_rise_from_far_to_facing_side_eV": 1.433, "before_relaxing": {"symbols": ["Se", "In", "Se", "In", "Se"], "cell": [[4.0348, 0.0, 0.0], [-2.0174, 3.494239, 0.0], [0.0, 0.0, 20.217328]], "positions": [[0.0, 0.0, 7.0], [0.0, 2.329493, 8.199109], [0.0, 2.329493, 10.819109], [2.0174, 1.164746, 12.018218], [0.0, 0.0, 13.217328]]}, "relaxed": {"symbols": ["Se", "In", "Se", "In", "Se"], "cell": [[4.032916, 0.0, 0.0], [-2.016458, 3.492607, 0.0], [0.0, 0.0, 20.744168]], "positions": [[0.0, 0.0, 7.0], [-0.0, 2.328405, 8.237844], [-0.0, 2.328405, 10.748834], [2.016458, 1.164202, 12.42927], [0.0, 0.0, 13.744168]]}}, "second": {"name": "GaS", "formula": "GaS", "structure_type": "like GaSe, with pairs of bonded cations", "edges_against_the_facing_vacuum_eV": {"r2SCAN": {"valence": -6.477, "conduction": -3.628}, "HSE06": {"valence": -6.811, "conduction": -3.51}, "HSE06_with_spin_orbit_shift": {"valence": -6.807, "conduction": -3.509}}, "edges_in_this_cell's_zone": ["0.34 Å⁻¹ from Γ", "M"], "gap_eV": 3.297, "least_direct_gap_eV": 3.82, "vacuum_rise_from_far_to_facing_side_eV": 0.0, "before_relaxing": {"symbols": ["S", "Ga", "Ga", "S"], "cell": [[3.4958, 0.0, 0.0], [-1.7479, 3.027452, 0.0], [0.0, 0.0, 18.517846]], "positions": [[0.0, 2.018301, 7.0], [0.0, 0.0, 8.038923], [0.0, 0.0, 10.478923], [0.0, 2.018301, 11.517846]]}, "relaxed": {"symbols": ["S", "Ga", "Ga", "S"], "cell": [[3.574396, 0.0, 0.0], [-1.787198, 3.095518, 0.0], [0.0, 0.0, 18.595889]], "positions": [[-0.0, 2.063679, 7.0], [-0.0, 0.0, 8.078039], [-0.0, 0.0, 10.51785], [-0.0, 2.063679, 11.595889]]}}, "alignment": "type II, with electrons in In₂Se₃-oct and holes in GaS, 1.50 eV apart", "barriers_from_first_into_second_eV": {"electron": 1.798, "hole": -0.005}, "stack": {"principal_strains": [[0.0118, 0.0118], [-0.0114, -0.0114]], "spacing_A": 3.466, "rigid_binding_meV_per_A2": 12.46, "rise_of_second_sheet_by_the_dipole_eV": -0.123, "before_relaxing": {"symbols": ["Se", "In", "Se", "In", "Se", "Se", "In", "Se", "In", "Se", "Se", "In", "Se", "In", "Se", "S", "Ga", "Ga", "S", "S", "Ga", "Ga", "S", "S", "Ga", "Ga", "S", "S", "Ga", "Ga", "S"], "cell": [[7.067476, 0.0, 0.0], [3.533738, 6.120615, 0.0], [0.0, 0.0, 28.679057]], "positions": [[0.0, 0.0, 7.0], [2.355826, 0.0, 8.237844], [2.355826, 0.0, 10.748834], [4.711651, 4.08041, 12.42927], [0.0, 0.0, 13.744168], [3.533738, 2.040205, 7.0], [5.889564, 2.040205, 8.237844], [5.889564, 2.040205, 10.748834], [4.711651, 0.0, 12.42927], [3.533738, 2.040205, 13.744168], [7.067476, 4.08041, 7.0], [2.355826, 4.08041, 8.237844], [2.355826, 4.08041, 10.748834], [1.177912, 2.040205, 12.42927], [7.067476, 4.08041, 13.744168], [3.843738, 2.210205, 21.679057], [2.076869, 3.230307, 20.601018], [2.076869, 3.230307, 18.161207], [3.843738, 2.210205, 17.083168], [7.377477, 2.210205, 21.679057], [5.610607, 3.230307, 20.601018], [5.610607, 3.230307, 18.161207], [7.377477, 2.210205, 17.083168], [5.610607, 5.270512, 21.679057], [0.31, 0.17, 20.601018], [0.31, 0.17, 18.161207], [5.610607, 5.270512, 17.083168], [9.144346, 5.270512, 21.679057], [3.843738, 0.17, 20.601018], [3.843738, 0.17, 18.161207], [9.144346, 5.270512, 17.083168]]}, "relaxed": {"symbols": ["Se", "In", "Se", "In", "Se", "Se", "In", "Se", "In", "Se", "Se", "In", "Se", "In", "Se", "S", "Ga", "Ga", "S", "S", "Ga", "Ga", "S", "S", "Ga", "Ga", "S", "S", "Ga", "Ga", "S"], "cell": [[7.067476, 0.0, 0.0], [3.533738, 6.120615, 0.0], [0.0, 0.0, 28.797427]], "positions": [[0.000107, -0.000502, 7.001214], [2.356959, -0.001619, 8.216793], [2.355482, -0.001576, 10.734491], [4.713406, 4.082167, 12.410688], [0.002318, 0.00079, 13.713112], [3.533935, 2.039511, 7.00108], [5.889657, 2.040499, 8.217079], [5.890076, 2.03928, 10.736491], [4.713022, -0.003318, 12.410555], [3.529781, 2.037155, 13.692224], [7.067909, 4.079325, 7.0], [2.35534, 4.079482, 8.216993], [2.356249, 4.080469, 10.735952], [8.242706, 2.039503, 12.410336], [7.069032, 4.0798, 13.712927], [3.843204, 2.211256, 21.794907], [2.07533, 3.23255, 20.700003], [2.072465, 3.232312, 18.266288], [3.847684, 2.212694, 17.192979], [7.376875, 2.210317, 21.797427], [5.612204, 3.233126, 20.70008], [5.616352, 3.233941, 18.266264], [7.379108, 2.207641, 17.165004], [5.609196, 5.271804, 21.797332], [0.309275, 0.171602, 20.69873], [0.309246, 0.169947, 18.260766], [5.60964, 5.27208, 17.16493], [9.143695, 5.271536, 21.79716], [3.843049, 0.170629, 20.69999], [3.842988, 0.166176, 18.265963], [9.142024, 5.268594, 17.166912]]}}, "notes_on_the_results": {"warnings": ["One barrier is too near zero for this method to settle the type of alignment."]}, "run_times": ["r²SCAN+rVV10 relaxation of a free sheet in VASP, on 8×8 k-points (5 atoms): 721 s on 16 vCPUs (AMD EPYC).", "r²SCAN and HSE06 bands of a free sheet in VASP, on 12×12 k-points (5 atoms): 525 s on 16 vCPUs (Intel Xeon).", "r²SCAN bands of a free sheet with spin–orbit coupling in VASP, on 24×24 k-points (5 atoms): 746 s on 16 vCPUs (AMD EPYC).", "r²SCAN+rVV10 relaxation of a free sheet in VASP, on 9×9 k-points (4 atoms): 364 s on 16 vCPUs (AMD EPYC).", "r²SCAN and HSE06 bands of a free sheet in VASP, on 18×18 k-points (4 atoms): 616 s on 16 vCPUs (AMD EPYC).", "r²SCAN bands of a free sheet with spin–orbit coupling in VASP, on 36×36 k-points (4 atoms): 1,015 s on 16 vCPUs (AMD EPYC).", "r²SCAN+rVV10 search for the stack's spacing in VASP, on 3×3 k-points (31 atoms): 822 s on 16 vCPUs (Intel Xeon).", "r²SCAN+rVV10 relaxation of the stack in VASP, on 3×3 k-points (31 atoms): 947 s on 16 vCPUs (AMD EPYC).", "r²SCAN+rVV10 energy and dipole of the stack in VASP, on 3×3 k-points (31 atoms): 269 s on 16 vCPUs (AMD EPYC).", "r²SCAN+rVV10 energy and dipole of the stack's lower sheet in VASP, on 3×3 k-points (15 atoms): 246 s on 16 vCPUs (AMD EPYC).", "r²SCAN+rVV10 energy and dipole of the stack's upper sheet in VASP, on 3×3 k-points (16 atoms): 353 s on 16 vCPUs (AMD EPYC)."]}